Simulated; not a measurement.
{"formula": "Sc2MnZn16", "space_group": "R3m", "property": "relaxed structure and formation energy", "method": {"name": "r²SCAN", "program": "dft", "known_error": "On magnetic metals in our tests, it missed measured formation enthalpies by 0.08 eV per atom and volumes by 2% on average. Its competing phases and elements may have used any of our builds. Put on one zero, their energies agreed within 0.13 meV per atom in nine of ten, but about one magnetic run in fifty ended in another state."}, "notes": ["A learned potential took the relaxation's first steps, and DFT finished it. No distortion of lower symmetry was looked for, except any that an order of spins or orbitals brings, so the crystal may be unstable against one.", "The hull is built from a list of measured and predicted phases of these elements, in the same method. Most of those were relaxed by a learned potential and then loosely by DFT, which in a few left the potential's cell as it was.", "In our tests the cohesive energies of 22 transition metals missed by 0.4 eV per atom on average, and a compound carries its elements' errors in proportion.", "The states at the Fermi level are averaged over about 0.1 eV.", "A label such as Sc1 counts that element's sites, in the structure's order.", "The formation energy is relative to hcp Sc (ferromagnetic in r²SCAN, unlike the real metal; the moments lower that metal by about 40 meV per Sc atom), antiferromagnetic δ-Mn (lower in r²SCAN than its usual form) and hcp Zn.", "Our list of phases has no other structure of this formula, so none was compared.", "r²SCAN can give a metal moments that are too large, or that the real one lacks, and can choose the wrong order."], "values": {"formation_energy_eV_per_atom": -0.2, "energy_above_hull_meV_per_atom": 14, "cohesive_energy_eV_per_atom": 2.03, "band_gap_eV": 0.0, "states_at_fermi_level_per_eV_per_atom": 0.3, "unenhanced_sommerfeld_coefficient_mJ_per_K2_per_mol_of_atoms": 0.7, "density_g_per_cm3": 6.95, "volume_Å3_per_atom": 14.98, "magnetic_order": "antiferromagnetic", "kind_of_order_is_decided_in_this_method": true, "net_moment_μB_per_formula_unit": 0.0, "dimensions_of_bonding": 3, "is_polar": true, "nearest_neighbours_Å": {"Zn–Zn": 2.49, "Mn–Zn": 2.62, "Sc–Zn": 2.94}, "neighbours": {"Sc1": "19 Zn at 2.94 to 3.35 Å", "Sc2": "18 Zn at 3.08 to 3.44 Å and 1 Mn at 3.08 Å", "Mn": "13 Zn at 2.62 to 2.88 Å and 1 Sc at 3.08 Å", "Zn1": "1 Mn at 2.62 Å, 12 Zn (3 at 2.63, 3 at 2.81 and 6 at 2.97 Å) and 1 Sc at 2.94 Å", "Zn2": "8 Zn at 2.49 to 2.72 Å, 1 Mn at 2.80 Å and 3 Sc (1 at 3.12, 1 at 3.20 and 1 at 3.44 Å)", "Zn3": "9 Zn at 2.52 to 2.63 Å, 1 Mn at 2.69 Å and 2 Sc at 3.32 and 3.35 Å [icosahedron]", "Zn4": "9 Zn at 2.49 to 2.81 Å and 3 Sc (1 at 3.10 and 2 at 3.32 Å) [distorted icosahedron]", "Zn5": "9 Zn at 2.52 to 2.97 Å, 1 Mn at 2.88 Å and 2 Sc at 3.08 Å"}, "lowest_mixture_of_other_formulas": [{"formula": "Sc2Zn17", "space_group": "R-3m", "share_of_atoms": 0.647, "formation_energy_eV_per_atom": -0.212, "structure_is_by_analogy": true}, {"formula": "Sc3Zn17", "space_group": "Im-3", "share_of_atoms": 0.248, "formation_energy_eV_per_atom": -0.263, "structure_is_from": "the Materials Project"}, {"formula": "MnZn", "space_group": "Pm-3m", "share_of_atoms": 0.105, "formation_energy_eV_per_atom": -0.111, "structure_is_from": "the Materials Project"}], "energy_above_that_mixture_meV_per_atom": 14}, "structure": {"cell": {"a": 8.745, "c": 12.895}, "sites": [["Sc", "3a", 0, 0, 0], ["Sc", "3a", 0, 0, 0.3295], ["Mn", "3a", 0, 0, 0.5686], ["Zn", "3a", 0, 0, 0.7721], ["Zn", "9b", 0.1648, 0.8352, 0.1456], ["Zn", "9b", 0.1668, 0.8332, 0.496], ["Zn", "9b", 0.1747, 0.8253, 0.8446], ["Zn", "18c", 0.0345, 0.368, 0.3289]], "relaxed_in": "r²SCAN", "before_relaxation": {"source": "a calculated one from the Alexandria database", "space_group": "R3m", "cell": {"a": 8.844, "c": 13.08}, "sites": [["Sc", "3a", 0, 0, 0], ["Sc", "3a", 0, 0, 0.3347], ["Mn", "3a", 0, 0, 0.5684], ["Zn", "3a", 0, 0, 0.7705], ["Zn", "9b", 0.1669, 0.8331, 0.1441], ["Zn", "9b", 0.1666, 0.8334, 0.4967], ["Zn", "9b", 0.1774, 0.8226, 0.8459], ["Zn", "18c", 0.035, 0.3683, 0.329]]}}, "run_times": {"relaxation_and_ground_state": ["The learned potential PET-OMat, first guess at the structure, which DFT may not use (19 atoms): 13 s on 4 vCPUs (AMD EPYC).", "r²SCAN single point, 2 runs (19 atoms, spin-polarised): 32 s (32 k-points) and 73 s (112 k-points, light settings) on 4 vCPUs (Intel Xeon).", "r²SCAN single point, 6 runs (spin-polarised): from 16 s (19 atoms, 128 k-points, light settings) to 68 s (38 atoms, 200 k-points) on 16 vCPUs, summing to 3.4 min.", "r²SCAN relaxation (19 atoms, 175 k-points, spin-polarised, 5 steps): 40 s on 16 vCPUs (AMD EPYC).", "r²SCAN single point with band energies (38 atoms, 200 k-points, bands at 60 k-points, spin-polarised): 2.9 min on 16 vCPUs (Intel Xeon).", "Together these used 2.0 vCPU-hours."]}}